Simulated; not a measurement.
{"formula": "Sb3SeI4Cl3", "space_group": "P3m1", "property": "electric field gradients and quadrupole couplings", "method": {"name": "r²SCAN+rVV10", "program": "dft", "known_error": "In our tests on 74 crystals, 83 quadrupole couplings of various elements lay typically 10% from the measured ones, and within 25% four times in five, though small ones can be far off."}, "notes": ["The gradients are for atoms at rest. Vzz is the tensor's principal value of largest size. A coupling is the size of eQVzz/h, for the isotope's tabulated quadrupole moment Q (Stone, IAEA, INDC(NDS)-0833, 2021). A site's number counts its element's sites in the structure's order.", "Spin–orbit coupling is left out, which can move the gradients at and beside Sb and I. In our tests it moved some heavy elements' by next to nothing, and Bi's in Bi₂Se₃ by over half.", "The remaining notes are on the crystal's structure and ground state.", "The gap of a halide in r²SCAN+rVV10 is typically 25 to 35% too narrow, by our tests.", "With spin–orbit coupling a gap in r²SCAN+rVV10 is usually too narrow, so it needn't be nearer the real one than the gap without."], "structure": {"cell": {"a": 8.276, "c": 6.651}, "sites": [["Sb", "3d", 0.1574, 0.8426, 0], ["Se", "1a", 0, 0, 0.2402], ["I", "1b", "1/3", "2/3", 0.7081], ["I", "3d", 0.5075, 0.4925, 0.2541], ["Cl", "3d", 0.8496, 0.1504, 0.7676]], "relaxed_in": "r²SCAN+rVV10", "starting_structure": "a calculated one from the Open Quantum Materials Database"}, "values": {"sites": {"Sb": {"Vzz_1e21_V_per_m2": -14.2, "asymmetry": 0.1, "isotope": "121Sb", "quadrupole_coupling_size_MHz": 186, "highest_NQR_line_MHz": 55.7}, "Se": {"Vzz_1e21_V_per_m2": -2.71, "asymmetry": 0.0}, "I1": {"Vzz_1e21_V_per_m2": 5.04, "asymmetry": 0.0, "isotope": "127I", "quadrupole_coupling_size_MHz": 83.9, "highest_NQR_line_MHz": 25.2}, "I2": {"Vzz_1e21_V_per_m2": -45.0, "asymmetry": 0.18, "isotope": "127I", "quadrupole_coupling_size_MHz": 748, "highest_NQR_line_MHz": 223}, "Cl": {"Vzz_1e21_V_per_m2": -12.0, "asymmetry": 0.07, "Vzz_axis": "at 89° to its shortest bond (to Sb)", "isotope": "35Cl", "quadrupole_coupling_size_MHz": 23.8, "highest_NQR_line_MHz": 11.9}}}, "ground_state": {"method": "r²SCAN+rVV10", "program": "dft", "energy_above_hull_meV_per_atom": 60, "magnetic_order": "none"}, "notes_on_the_results": {"notes": ["Among the atoms of Cl, Vzz lies along 3 different directions.", "By Löwdin's projections, Cl's p orbital along the axis of Vzz holds 1.95 electrons, and the two across it 1.73 each on average. These counts move charge from anions to cations, so they compare only between sites with like neighbours, and to about 0.03 electron. In our tests such counts followed large changes of a gradient, but not always those of about 10%."]}, "run_times": {"this_property": ["r²SCAN+rVV10 single point with electric field gradients (11 atoms, 150 k-points): 72 s on 4 vCPUs (Intel Xeon).", "r²SCAN+rVV10 single point (11 atoms, 150 k-points): 97 s on 4 vCPUs (Intel Xeon).", "Together these used 11 vCPU-minutes."]}}